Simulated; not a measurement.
{"formula": "ZrFeRu2C", "space_group": "P4/mmm", "property": "electric field gradients and quadrupole couplings", "method": {"name": "r²SCAN", "program": "dft", "known_error": "In our tests on 74 crystals, none a known magnet or with a U, 83 quadrupole couplings lay typically 10% from the measured ones, but small ones can be far off, and in four salts with nearly degenerate d orbitals Fe's Mössbauer splittings were mostly 1.6 to 3 times too large."}, "notes": ["The gradients are for atoms at rest. Vzz is the tensor's principal value of largest size. A coupling is the size of eQVzz/h, for the isotope's tabulated quadrupole moment Q (Stone, IAEA, INDC(NDS)-0833, 2021).", "The gradients are those of the magnetic state, whose order, uneven filling of the orbitals or slight distortion can give a site a gradient or an asymmetry that the structure's symmetry forbids. Where it makes a site's atoms differ, the largest is given. An NQR line leaves out the hyperfine field of that order, which would split it.", "The remaining notes are on the crystal's structure and ground state.", "r²SCAN puts the magnetic metals Cr, Fe and Co too low in energy beside many of their compounds, so one that has been made can seem unstable, most of all where that element is among its competing phases.", "r²SCAN can give a metal moments that are too large, or that the real one lacks, and can choose the wrong order."], "caution": "Some of these results are doubtful; see the notes after them.", "structure": {"cell": {"a": 4.087, "c": 3.898}, "sites": [["Zr", "1a", 0, 0, 0], ["Fe", "1c", 0.5, 0.5, 0], ["Ru", "2e", 0, 0.5, 0.5], ["C", "1d", 0.5, 0.5, 0.5]], "relaxed_in": "r²SCAN", "starting_structure": "a calculated one from the Alexandria database"}, "values": {"sites": {"Zr": {"Vzz_1e21_V_per_m2": -2.15, "asymmetry": 0.0, "isotope": "91Zr", "quadrupole_coupling_size_MHz": 9.15, "highest_NQR_line_MHz": 2.75}, "Fe": {"Vzz_1e21_V_per_m2": -0.5, "asymmetry": 0.0}, "Ru": {"Vzz_1e21_V_per_m2": -5.56, "asymmetry": 0.4, "Vzz_axis": "at right angles to c (towards a neighbouring C)", "isotope": "101Ru", "quadrupole_coupling_size_MHz": 61.9, "highest_NQR_line_MHz": 18.0}, "C": {"Vzz_1e21_V_per_m2": 0.01}}}, "ground_state": {"method": "r²SCAN", "program": "dft", "energy_above_hull_meV_per_atom": 127, "magnetic_order": "antiferromagnetic"}, "notes_on_the_results": {"notes": ["By Löwdin's projections, Ru's d orbitals hold 7.34 electrons, and dxy + dx²−y² − (dxz + dyz)/2 − dz² is +0.50, with z along the axis of Vzz. These counts move charge from anions to cations, so they compare only between sites with like neighbours, and to about 0.03 electron. A positive imbalance makes Vzz more positive, but uneven p orbitals, which aren't counted, often outweigh it.", "At Zr, Fe and C, a coarser mesh of k-points may change the gradient by up to a quarter, or by 0.04 × 10²¹ V/m² where it is small.", "At C the asymmetry comes out as 0.00. Only Vzz is given as a value, and it shows only that the gradient is near zero, since in a metal so small a one may be mostly the k-mesh's noise."]}, "run_times": {"this_property": ["r²SCAN single point with electric field gradients, 2 runs (10 atoms, spin-polarised): 80 s (1,408 k-points) and 84 s (2,940 k-points) on 16 vCPUs (Intel Xeon).", "r²SCAN single point (10 atoms, 648 k-points, spin-polarised): 59 s on 4 vCPUs (AMD EPYC).", "Together these used 48 vCPU-minutes."]}}